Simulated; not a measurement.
{"step": "MoO(N(CH3)2)* → Mo(N(CH3)2)* + O*", "face": "Mo(111)", "about": "Part of a network of reactions for the thermal atomic layer deposition of Mo on itself. The slab was cut from the crystal at rev-vdW-DF2's lattice (a = 3.149 Å), and is 9.7 Å thick, with its lowest 50% of atoms held. In rev-vdW-DF2 its surface energy is 8% above that of the lowest face that was tried, (110). In rev-vdW-DF2's tests of this slab with Cl, CO and an adatom, a finer k-mesh than the energies' moved an energy of adsorption by up to 0.03 eV (1.5%), a wider cell (where the site was the same) by 0.010 eV (0.6%), and more held layers by 0.06 eV (3.7%), where the percentages are of those energies' mean size.", "method": "Plane-wave PAW DFT in our DFT code. rev-vdW-DF2 made the structures and vibrations, from starts that learned potentials proposed, and r²SCAN+rVV10, optB88-vdW and RPBE are single points on those structures. optB88-vdW is close kin to rev-vdW-DF2, so their agreement shows little, and RPBE has no dispersion, so it binds large fragments too weakly. A star marks what is adsorbed. Each fragment is alone in its cell on a clean face, where a film that grows is crowded and rough. Energies are electronic, with no zero-point energy unless they say so. The slab is Mo84, with its lowest 42 atoms held, in a cell of 1.20 nm² by 27.5 Å, with a dipole correction. Its k-mesh is 2×2 shifted for structures and 3×3 shifted for energies, which are extrapolated from a Gaussian smearing of 0.2 eV. Each energy had a search for lower electronic states. rev-vdW-DF2's also tested for a magnet, and the other methods have spin only where it found one. Wavenumbers are with the slab held still, so by the reduced mass the stretch of a bond to one of its atoms is too low, by up to about half where that atom is much the lighter. Reactants and products are each at their lowest found, and apart, from runs that aren't among those timed here. Atoms count as bonded within 1.22 times the sum of their covalent radii plus 0.1 Å, and hollows of different stacking aren't told apart.", "search": "The learned potential PET-MAD began 18 scans and 40 guesses with the bonds half made, and refined the lowest, which it also tried at 24 other places. Another learned potential climbed from 32 copies of the lowest tops. DFT tried 3 of the lowest paths, and a lower one may exist. Moves between sites and conformers are taken to be faster than the step. One calculator jumped between all these structures, which is the likely cause of any warning on its trajectory's energy.", "known_errors": ["Against 15 barriers of small molecules on Ru, Rh, Ir and NiAl, derived from measurements (three are those of functionals that match molecular beams, one of them RPBE), the mean absolute error was 0.41 eV (46% of the mean size) in rev-vdW-DF2, 0.50 (55%) in r²SCAN+rVV10, 0.35 (39%) in optB88-vdW and 0.16 (18%) in RPBE. On average rev-vdW-DF2 put the 7 from the gas 0.56 eV (77%) too low, the 5 splittings on the surface 0.29 eV (31%) too low and the 3 recombinations 0.28 eV (22%) too high. In rev-vdW-DF2, 29 differences between them of over 0.2 eV (0.87 on average) were 58% off, and 86% had the right sign. So rev-vdW-DF2 missed our pass mark (0.2 eV and 25%, with differences under 50% off and 85% right in sign). RPBE met it. Trends between faces are barely tested. No measured case had a halogen, a precursor or a large ligand, or was on Mo or a silicide.", "In all 26 whole reactions that were checked against tabulated enthalpies (of metal halides, carbonyls and RuO₄), all four methods put the way from the gaseous precursor to the film too far uphill, by a mean 1.6 to 1.9 eV a molecule (47% to 57% of the mean size). Their spread doesn't show this error, and how it's shared among the steps is unknown.", "A random 162 steps were searched again on PET-MAD alone, about three times as hard and from another seed. In rev-vdW-DF2 its top was over 0.1 eV lower (about 14% of a typical barrier) in 24, and that much higher in 11. Only 10 of the lower ones were converged saddles that lead to the products, and those were at most 0.5 eV lower.", "As a test of the program alone, VASP made r²SCAN+rVV10 single points on the same structures for 1099 steps of smaller fragments without spin. Its barriers differed from our DFT code's by a mean 0.004 eV (0.6% of their mean size), and by at most 0.03."], "outcome": "The top is a saddle that was converged on DFT's forces, with a negative curvature along its mode. DFT relaxations from its two sides gave the structures before and after it. Those could stop at 0.05 eV/Å, so either may be a shelf and no true minimum.", "top_above_the_reactants_eV": {"rev-vdW-DF2": 0.91, "r²SCAN+rVV10": 0.99, "optB88-vdW": 0.89, "RPBE": 0.88, "range": "0.11 eV, 12% of their mean size (0.10 eV without RPBE)"}, "reaction_energy_eV": {"rev-vdW-DF2": 0.28, "r²SCAN+rVV10": 0.31, "optB88-vdW": 0.3, "RPBE": 0.36, "range": "0.08 eV, 26% of their mean size (0.03 eV without RPBE)", "signs": "agree"}, "rates": {"about": "By transition-state theory, at kT/h over the highest in free energy of the top and the two sides, with no tunnelling, diffusion or count of equivalent paths. Where two fragments meet, a constant is per site, and is to be multiplied by both coverages. The adsorbate's atoms vibrate harmonically on a rigid slab, with imaginary modes and those under 50 cm⁻¹ raised to that, which understates the entropy of what is loosely bound.", "°C": [200, 300, 400], "forward": {"rev-vdW-DF2_zero_point_change_to_the_top_eV": -0.02, "rev-vdW-DF2_prefactor_over_the_top_at_300_°C_per_s": "6.4e+12", "log10_rate_constant_per_s": {"rev-vdW-DF2": [3.3, 5.0, 6.2], "r²SCAN+rVV10": [2.4, 4.3, 5.6], "optB88-vdW": [3.5, 5.1, 6.3], "RPBE": [3.6, 5.3, 6.4], "range": [1.2, 1.0, 0.8], "range_without_RPBE": [1.1, 0.8, 0.7]}}, "backward": {"rev-vdW-DF2_zero_point_change_to_the_top_eV": -0.01, "rev-vdW-DF2_prefactor_over_the_top_at_300_°C_per_s": "4.7e+12", "log10_rate_constant_per_s": {"rev-vdW-DF2": [6.0, 7.2, 8.0], "r²SCAN+rVV10": [5.5, 6.8, 7.7], "optB88-vdW": [6.4, 7.6, 8.3], "RPBE": [7.2, 8.2, 8.9], "range": [1.7, 1.4, 1.2], "range_without_RPBE": [0.9, 0.8, 0.6]}}}, "in_rev-vdW-DF2": {"apart": {"MoO(N(CH3)2)*": "Mo to 7 Mo; N to 1 Mo; O to 2 Mo", "Mo(N(CH3)2)*": "Mo to 7 Mo; N to 1 Mo", "O*": "O to 4 Mo"}, "along_the_path": {"before": {"eV_against_the_top_on_the_structures_mesh": -0.5, "parting_Mo1–O11_Å": 2.04, "bonded": "Mo to 7 Mo; N to 1 Mo; O to 2 Mo"}, "top": {"eV_against_the_top_on_the_structures_mesh": 0.0, "parting_Mo1–O11_Å": 2.96, "bonded": "Mo to 7 Mo; N to 1 Mo; O to 2 Mo"}, "after": {"eV_against_the_top_on_the_structures_mesh": -0.43, "parting_Mo1–O11_Å": 3.64, "bonded": "Mo to 7 Mo; N to 1 Mo; O to 4 Mo"}}, "at_the_top": {"bonds_to_the_slab_Å": {"Mo1–Mo(s)": [2.47, 2.56, 2.71, 2.74, 2.99, 3.07, 3.07], "N6–Mo(s)": [2.18], "O11–Mo(s)": [1.99, 2.02]}, "own_bonds_Å": {"Mo1–N6": 2.17, "C2–N6": 1.48, "N6–C7": 1.48}, "bader_charge_e": -1.26, "bader_charges_e": {"Mo1": 0.29, "C2": 0.28, "N6": -1.12, "C7": 0.3, "O11": -1.06}, "work_function_eV": {"clean": 4.27, "with_it": 3.99}, "d_band_centre_of_the_bonded_atoms_when_clean_eV": -0.17, "largest_move_of_a_slab_atom_Å": 0.17, "wavenumbers_cm-1": "96i 80 100 106 137 147 199 208 222 231 271 282 381 485 508 889 1006 1064 1089 1115 1198 1377 1402 1412 1427 1434 1446 2877 2886 2928 2934 2978 3029", "structure_Å": "Mo1 0.00 0.00 0.91; C2 -0.61 -2.23 3.03; H3 0.25 -2.68 2.53; H4 -0.25 -1.74 3.95; H5 -1.33 -3.02 3.33; N6 -1.27 -1.24 2.15; C7 -2.38 -0.62 2.90; H8 -2.00 -0.12 3.81; H9 -3.12 -1.38 3.22; H10 -2.89 0.13 2.28; O11 1.91 -2.26 1.06; Mo(s) 0.07 -0.06 -1.56; Mo(s) 0.86 -2.50 -0.65; Mo(s) 1.81 1.92 -0.66; Mo(s) -2.48 0.45 -0.70; Mo(s) 2.56 -0.61 0.15; Mo(s) -1.68 -1.99 0.15; Mo(s) -0.76 2.30 0.10"}}, "run_times": ["a search for a fragment's poses with the learned potential PET-MAD (95 atoms): 669 s on 16 vCPUs (AMD EPYC).", "a search for a step's saddles with the learned potential PET-MAD (95 atoms): 526 s on 16 vCPUs (AMD EPYC).", "rev-vdW-DF2 search for a saddle and its ends in our DFT code, with the learned potential PET-MAD choosing the steps, 2 runs (95 atoms): 658 to 1,219 s each on 16 vCPUs (AMD EPYC, Intel Xeon).", "rev-vdW-DF2 relaxation of a slab in our DFT code (84 atoms): 71 s on 16 vCPUs (Intel Xeon).", "rev-vdW-DF2 single point on a slab in our DFT code, with a search for lower electronic states, 3 runs (84 to 95 atoms): 73 to 614 s each on 16 vCPUs (AMD EPYC, Intel Xeon).", "r²SCAN+rVV10 single point on a slab in our DFT code, with a search for lower electronic states, 2 runs (84 to 95 atoms): 220 to 318 s each on 16 vCPUs (AMD EPYC, Intel Xeon).", "optB88-vdW single point on a slab in our DFT code, with a search for lower electronic states, 2 runs (84 to 95 atoms): 70 to 318 s each on 16 vCPUs (AMD EPYC, Intel Xeon).", "RPBE single point on a slab in our DFT code, with a search for lower electronic states, 2 runs (84 to 95 atoms): 80 to 136 s each on 16 vCPUs (AMD EPYC).", "searches for saddles and their ends with a learned potential, and not DFT (95 atoms): 30 s on one shared H100.", "rev-vdW-DF2 force constants of an adsorbate by finite differences in our DFT code, 2 runs (95 atoms): 808 to 3,139 s each on 16 vCPUs (AMD EPYC, Intel Xeon)."]}